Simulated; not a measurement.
{"formula": "Ra4SeS3", "space_group": "Cmmm", "property": "relaxed structure and formation energy", "method": {"name": "r²SCAN+rVV10", "program": "dft", "known_error": "On compounds with a large volume per atom in our tests, it missed measured formation enthalpies by 0.06 eV per atom and volumes by 1.7% on average."}, "notes": ["A learned potential took the relaxation's first steps, and DFT finished it. No distortion of lower symmetry was looked for, except any that an order of spins or orbitals brings, so the crystal may be unstable against one.", "The values with spin–orbit coupling rest on a further run, with no atom moved. All the others leave it out.", "The hull is built from a list of measured and predicted phases of these elements, in the same method. Most of those were relaxed by a learned potential and then loosely by DFT, which in a few left the potential's cell as it was.", "A label such as Ra1 counts that element's sites, in the structure's order.", "The formation energy is relative to bcc Ra, trigonal Se and orthorhombic S₈.", "Our list of phases has no other structure of this formula, so none was compared.", "Nearly all the compounds of Ra from which the hull is built are copies of like elements' compounds, so a missing competing phase is likelier than usual.", "Radium has no stable isotope, so this crystal is radioactive.", "The gap in r²SCAN+rVV10 is typically 20 to 30% too narrow, by our tests.", "With spin–orbit coupling a gap in r²SCAN+rVV10 is usually too narrow, so it needn't be nearer the real one than the gap without."], "structure": {"cell": {"a": 9.392, "b": 13.282, "c": 4.695}, "sites": [["Ra", "4g", 0.2445, 0, 0], ["Ra", "4j", 0, 0.2473, 0.5], ["Se", "2c", 0.5, 0, 0.5], ["S", "2d", 0, 0, 0.5], ["S", "4e", 0.25, 0.25, 0]], "relaxed_in": "r²SCAN+rVV10", "before_relaxation": {"source": "a guess, made by putting other elements into another crystal's structure, with its cell estimated from like compounds, by learned potentials and a fit to DFT's volumes", "space_group": "Cmmm", "cell": {"a": 9.436, "b": 13.339, "c": 4.715}, "sites": [["Ra", "4g", 0.2463, 0, 0], ["Ra", "4j", 0, 0.2479, 0.5], ["Se", "2c", 0.5, 0, 0.5], ["S", "2d", 0, 0, 0.5], ["S", "4e", 0.25, 0.25, 0]]}}, "values": {"formation_energy_eV_per_atom": -2.274, "energy_above_hull_meV_per_atom": 5, "cohesive_energy_eV_per_atom": 4.6, "band_gap_eV": 2.61, "gap_is_direct": true, "least_direct_gap_eV": 2.61, "density_g_per_cm3": 6.12, "volume_Å3_per_atom": 36.61, "magnetic_order": "none", "formation_energy_with_spin_orbit_eV_per_atom": -2.274, "band_gap_with_spin_orbit_eV": 2.43, "least_direct_gap_with_spin_orbit_eV": 2.43, "dimensions_of_bonding": 3, "is_polar": false, "nearest_neighbours_Å": {"Ra–S": 3.28, "Ra–Se": 3.36}, "neighbours": {"Ra1": "4 S (2 at 3.28 and 2 at 3.32 Å) and 2 Se at 3.36 Å [RaS₄Se₂ octahedron]", "Ra2": "5 S (1 at 3.29 and 4 at 3.32 Å) and 1 Se at 3.36 Å [RaS₅Se octahedron]", "Se": "6 Ra at 3.36 Å", "S1": "6 Ra (4 at 3.28 and 2 at 3.29 Å)", "S2": "6 Ra at 3.32 Å"}, "lowest_mixture_of_other_formulas": [{"formula": "RaS", "space_group": "Fm-3m", "share_of_atoms": 0.75, "formation_energy_eV_per_atom": -2.289, "structure_is_by_analogy": true}, {"formula": "RaSe", "space_group": "Fm-3m", "share_of_atoms": 0.25, "formation_energy_eV_per_atom": -2.251, "structure_is_by_analogy": true}], "energy_above_that_mixture_meV_per_atom": 5}, "notes_on_the_results": {"notes": ["Through its 2 Se and 4 S, Ra1 shares edges with 12 Ra, and corners with 6 Ra (Ra–S/Se–Ra 180°). Through its 1 Se and 5 S, Ra2 shares edges with 12 Ra, and corners with 6 Ra (Ra–S/Se–Ra 180°).", "The relaxed crystal is itself among the listed phases, one built by analogy with a form of Ba₄SeS₃.", "No moments survive from a start with parallel spins.", "The band gap is direct, at Γ."]}, "run_times": {"relaxation_and_ground_state": ["The learned potential PET-MAD, first guess at the structure, which DFT may not use (8 atoms): 11 s on 4 vCPUs (Intel Xeon).", "r²SCAN+rVV10 single point, 2 runs (8 atoms): 26 s (24 k-points) and 64 s (32 k-points, spin-polarised) on 4 vCPUs (Intel Xeon).", "r²SCAN+rVV10 relaxation (8 atoms, 32 k-points, 6 steps): 2.4 min on 4 vCPUs (Intel Xeon).", "r²SCAN+rVV10 relaxation (8 atoms, 120 k-points, 4 steps): 51 s on 16 vCPUs (Intel Xeon).", "r²SCAN+rVV10 single point with band energies (8 atoms, 32 k-points, bands at 79 k-points): 8 s on 16 vCPUs (AMD EPYC).", "r²SCAN+rVV10 single point with band energies (8 atoms, 32 k-points, bands at 24 k-points): 30 s on 4 vCPUs (Intel Xeon).", "r²SCAN+rVV10+SOC single point with band energies, 2 runs (8 atoms, 24 k-points): 44 s (bands at 9 k-points) and 3.0 min (with a search for the band edges over many further k-points) on 16 vCPUs (Intel Xeon).", "Together these used 94 vCPU-minutes."]}}